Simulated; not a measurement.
{"formula": "Cr3FeAl2", "space_group": "P4mm", "property": "magnetic ground state among collinear orders", "method": {"name": "r²SCAN", "program": "our DFT code", "known_error": "On metals of V to Ni other than oxides and halides in our tests, it told rightly whether a magnet has a net moment or is an antiferromagnet in 82 of 96, made strong magnets' net moments 14% too large on average, and gave moments to 13 of 22 that have no magnetic order. Its competing phases and elements may have used any of our builds. Put on one zero, their energies agreed within 0.13 meV per atom in nine of ten, but about one magnetic run in fifty ended in another state."}, "notes": ["The moments are spins alone, and a site's is that within a sphere whose radius is about 0.4 of its atom's shortest bond.", "A label such as Cr1 counts that element's sites, in the structure's order.", "Moments that are too large can reverse the polarisation's sign, as they do in iron.", "r²SCAN puts the magnetic metals Cr, Fe and Co too low in energy beside many of their compounds, so one that has been made can seem unstable, most of all where that element is among its competing phases.", "In our tests r²SCAN made most magnetic metals' net moments too large, a few by over half. A weak moment can be several times too large, and even a large one may not be real.", "r²SCAN's large moments on Cr made several metals' volumes over 5% too large in our tests."], "caution": "Some of these results are doubtful; see the notes after them.", "values": {"magnetic_order": "ferrimagnetic", "kind_of_order_is_decided_in_this_method": true, "net_moment_μB_per_formula_unit": 1.74, "magnetisation_T": 0.26, "site_moments_μB": {"Cr1": -1.01, "Cr2": -2.4, "Cr3": 2.55, "Fe": 2.75, "Al1": -0.06, "Al2": 0.03}, "spin_polarisation_at_fermi_level_percent": -2, "list_of_orders": [{"order": "the ground state's order (spins opposed in all of the Cr2–Cr3 pairs at 2.47 Å, all of the Cr1–Fe pairs at 2.49 Å, none of the Cr1–Cr2 pairs at 3.06 Å, none of the Cr3–Fe pairs at 3.12 Å and none at 5.65 Å)", "energy_meV_per_magnetic_atom": 0}, {"order": "spins opposed in all of the Cr2–Cr3 pairs at 2.47 Å, all of the Cr1–Fe pairs at 2.49 Å, none of the Cr1–Cr2 pairs at 3.06 Å, all of the Cr3–Fe pairs at 3.12 Å and none at 5.65 Å (2.0 μB on Fe)", "energy_meV_per_magnetic_atom": 28}, {"order": "spins opposed in all of the Cr2–Cr3 pairs at 2.47 Å, all of the Cr1–Fe pairs at 2.49 Å, all of the Cr1–Cr2 pairs at 3.06 Å, none of the Cr3–Fe pairs at 3.12 Å and all at 5.65 Å", "energy_meV_per_magnetic_atom": 33}]}, "structure": {"cell": {"a": 2.996, "c": 8.773}, "sites": [["Cr", "1a", 0, 0, 0], ["Cr", "1a", 0, 0, 0.3492], ["Cr", "1b", 0.5, 0.5, 0.4943], ["Fe", "1b", 0.5, 0.5, 0.8504], ["Al", "1a", 0, 0, 0.6849], ["Al", "1b", 0.5, 0.5, 0.1675]], "relaxed_in": "r²SCAN", "starting_structure": "a guess, made by putting other elements into another crystal's structure, and relaxing or resizing it with learned potentials"}, "ground_state": {"method": "r²SCAN", "program": "our DFT code", "energy_above_hull_meV_per_atom": 130}, "repeats": [{"of": "relaxation and ground state", "report": ["VASP relaxed Cr₃FeAl₂ again in r²SCAN, from our DFT code's structure but with its own starting spins, with VASP's own PAW files and energies of the elements. Our DFT code's values are in brackets.", "It has space group P4mm, with a = 2.996 Å (2.996 Å), c = 8.766 Å (8.773 Å), and no atom shifted by more than 0.002 Å within the cell.", "Formation energy: −0.052 eV per atom (−0.051).", "Volume: 13.11 Å³ per atom (13.12).", "Gap: 0.00 eV (0.00).", "Net moment: 1.74 μB per formula unit (1.74).", "Largest site moment: 2.76 μB (2.75).", "Magnetism: ferrimagnetic, with a net moment of 1.74 μB per formula unit (μ₀M = 0.258 T). Spins are opposed in all of the Cr2–Cr3 pairs at 2.47 Å and in all of the Cr1–Fe pairs at 2.49 Å. The moments within atomic spheres, whose radii are about 0.4 of each atom's shortest bond and so grow with it, are Cr1 −1.00, Cr2 −2.40, Cr3 2.54, Fe 2.76, Al1 −0.07, Al2 0.03 μB.", "This is the lowest state found from 48 collinear starts (one more did not converge). On one structure close to the final one, rougher runs with fewer k-points give the states these energies in meV per Cr or Fe atom, by the share of pairs that are opposed: this order (all of Cr2–Cr3 at 2.47 Å, all of Cr1–Fe at 2.49 Å, none of Cr1–Cr2 at 3.06 Å and none of Cr3–Fe at 3.12 Å), −242; all of Cr2–Cr3 at 2.47 Å, none of Cr1–Fe at 2.49 Å, none of Cr1–Cr2 at 3.06 Å and all of Cr3–Fe at 3.12 Å (0.5 μB on Fe), −201; all of Cr2–Cr3 at 2.47 Å, none of Cr1–Fe at 2.49 Å, none of Cr1–Cr2 at 3.06 Å and none of Cr3–Fe at 3.12 Å, −199; parallel (0.2 to 1.3 μB on Cr and 1.9 μB on Fe), 0. With each relaxed and with the full k-points, this state lies 152 meV per Cr or Fe atom below parallel spins. The list leaves out further states, from −176 up."], "run_times": {"this_calculation": ["VASP, r²SCAN single point, 48 runs: from 64 s (6 atoms, 324 k-points, light settings) to 2.8 h (12 atoms, 200 k-points, spin-polarised, light settings) on 4 vCPUs, summing to 24 h.", "VASP, r²SCAN single point, 8 runs (12 atoms, spin-polarised, light settings): from 59 min (192 k-points) to 88 min (200 k-points) on 16 vCPUs, summing to 10 h.", "The learned potential PET-OMat, finite-difference Hessian to precondition DFT's relaxation, 12 runs: from 6 s to 13 s (both of those: 6 atoms) on 4 vCPUs, summing to 1.9 min.", "VASP, r²SCAN relaxation, 12 runs (spin-polarised): from 8.2 min (6 atoms, 256 k-points, 5 steps) to 85 min (12 atoms, 128 k-points, 5 steps) on 16 vCPUs, summing to 5.0 h.", "VASP, r²SCAN single point, with its SCF unconverged, 2 runs (12 atoms, 144 k-points, spin-polarised, light settings): 3.3 to 4.2 h each on 4 vCPUs (AMD EPYC).", "VASP, check of an input that wasn't run, unfinished: 2 s on 4 vCPUs (AMD EPYC).", "VASP, r²SCAN single point with band energies (6 atoms, 588 k-points, bands at 149 k-points, spin-polarised): 4.9 min on 16 vCPUs (AMD EPYC).", "Together these used 372 vCPU-hours."]}}], "notes_on_the_results": {"notes": ["By their coarse meshes of k-points, the list's energies can be several meV off.", "The polarisation is averaged over about 0.1 eV, and is negative since it favours the minority spin.", "Spins are opposed in all of the Cr2–Cr3 pairs at 2.47 Å and in all of the Cr1–Fe pairs at 2.49 Å.", "This is the lowest state found from 39 collinear starts. The list's distances and energies, per Cr or Fe atom, are from rougher runs with fewer k-points, on the structure relaxed from parallel spins. Some spins of a parallel start turned over by themselves, so there is no relaxed parallel state to compare with. The list leaves out further states, from +42 up."]}}